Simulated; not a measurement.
{"formula": "C11H12Cl3N2O2PS", "space_group": "P-1", "property": "spin–orbit splittings at the band edges", "method": {"name": "r²SCAN with spin–orbit coupling", "program": "dft", "known_error": "In our tests on 11 semiconductors with no atom heavier than tellurium, r²SCAN's split-off energies were typically 5% under the measured ones (in Carrier and Wei, arXiv:cond-mat/0403409), while its gaps are usually too narrow, and its spin splittings have had only one test against measurement (Sakano et al., arXiv:1205.3005)."}, "notes": ["The bands, and so the gap, were made self-consistent with spin–orbit coupling, with no atom moved.", "The crystal has an inversion, which with time reversal keeps every level twofold, so no band's spins are split.", "Coordinates of k are in the reciprocal axes of the conventional cell.", "The remaining notes are on the crystal's structure and ground state.", "In a crystal of molecules, the gap in r²SCAN+rVV10 was typically 35 to 45% narrower than by G₀W₀ in our tests."], "structure": {"cell": {"a": 7.503, "b": 7.799, "c": 13.809, "alpha": 101.6, "beta": 100.45, "gamma": 104.68}, "sites": [["C", "2i", 0.0217, 0.2501, 0.0403], ["C", "2i", 0.0492, 0.8519, 0.8095], ["C", "2i", 0.0716, 0.3573, 0.6812], ["C", "2i", 0.1361, 0.1829, 0.1908], ["C", "2i", 0.2847, 0.1623, 0.2687], ["C", "2i", 0.3094, 0.2485, 0.3714], ["C", "2i", 0.3675, 0.3139, 0.0922], ["C", "2i", 0.3966, 0.0505, 0.2419], ["C", "2i", 0.4393, 0.8821, 0.5815], ["C", "2i", 0.4473, 0.2266, 0.4458], ["C", "2i", 0.4668, 0.9715, 0.6834], ["H", "2i", 0.1016, 0.6817, 0.081], ["H", "2i", 0.1168, 0.9016, 0.7538], ["H", "2i", 0.1453, 0.3401, 0.932], ["H", "2i", 0.16, 0.3742, 0.7566], ["H", "2i", 0.2213, 0.3337, 0.3924], ["H", "2i", 0.3314, 0.8985, 0.5233], ["H", "2i", 0.37, 0.2734, 0.0122], ["H", "2i", 0.3727, 0.9745, 0.1634], ["H", "2i", 0.383, 0.0611, 0.7046], ["H", "2i", 0.4682, 0.5897, 0.2446], ["H", "2i", 0.462, 0.2564, 0.1359], ["H", "2i", 0.4665, 0.2951, 0.5252], ["P", "2i", 0.4613, 0.5657, 0.1388], ["O", "2i", 0.3246, 0.6549, 0.0931], ["O", "2i", 0.3379, 0.3806, 0.8724], ["N", "2i", 0.0213, 0.2958, 0.9537], ["N", "2i", 0.1757, 0.2409, 0.1048], ["S", "2i", 0.18, 0.811, 0.9145], ["Cl", "2i", 0.0596, 0.1409, 0.6044], ["Cl", "2i", 0.1574, 0.6371, 0.3064], ["Cl", "2i", 0.1819, 0.5361, 0.6308]], "relaxed_in": "r²SCAN+rVV10", "starting_structure": "a measured one from the Crystallography Open Database"}, "values": {"r²SCAN_gap_without_the_coupling_eV": 3.44, "r²SCAN_gap_with_the_coupling_eV": 3.44, "valence_top_at": "zone-boundary point k = (0.5, 0, −0.5)", "conduction_bottom_at": "Γ", "valence_spin_splitting_meV": 0, "valence_spin_splitting_coefficient_α_eV_Å": 0, "conduction_spin_splitting_meV": 0, "conduction_spin_splitting_coefficient_α_eV_Å": 0}, "ground_state": {"method": "r²SCAN+rVV10", "program": "dft", "energy_above_hull_meV_per_atom": 287, "magnetic_order": "none"}, "notes_on_the_results": {"notes": ["Without the coupling, neither edge is a threefold level that lies clear of the other bands, so no split-off energy is given.", "The remaining notes are on the crystal's structure and ground state.", "Its volume ends 5% smaller than in the measured structure from which it began. The calculation leaves out thermal and zero-point expansion."]}, "run_times": {"this_property": ["r²SCAN single point, 2 runs (64 atoms): 11 s (18 k-points) and 27 s (64 k-points) on 16 vCPUs (AMD EPYC).", "r²SCAN single point with band energies, 2 runs (64 atoms, 18 k-points): 18 s (bands at 37 k-points) and 25 s (bands at 73 k-points) on 16 vCPUs (AMD EPYC).", "r²SCAN+SOC single point with band energies (64 atoms, 18 k-points, with a search for the band edges over many further k-points): 22 s on 16 vCPUs (AMD EPYC).", "Together these used 27 vCPU-minutes."]}}